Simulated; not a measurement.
{"formula": "Co(AsF3)2(AsF6)2", "space_group": "P2_1/c", "property": "electric field gradients and quadrupole couplings", "method": {"name": "r²SCAN+U+rVV10 (U = 2.3 eV on Co)", "program": "dft", "known_error": "In our tests on 74 crystals, none a known magnet or with a U, 83 quadrupole couplings lay typically 10% from the measured ones, but small ones can be far off, and in four salts with nearly degenerate d orbitals Fe's Mössbauer splittings were mostly 1.6 to 3 times too large."}, "notes": ["The gradients are for atoms at rest. Vzz is the tensor's principal value of largest size. A coupling is the size of eQVzz/h, for the isotope's tabulated quadrupole moment Q (Stone, IAEA, INDC(NDS)-0833, 2021). A site's number counts its element's sites in the structure's order.", "The gradients are those of the magnetic state, whose order, uneven filling of the orbitals or slight distortion can give a site a gradient or an asymmetry that the structure's symmetry forbids. Where it makes a site's atoms differ, the largest is given. An NQR line leaves out the hyperfine field of that order, which would split it.", "The remaining notes are on the crystal's structure and ground state.", "In our tests on five chlorides and bromides, the gap in r²SCAN with a U was up to 1.5 eV too narrow. We have tested no fluoride, whose gap may be several eV too narrow.", "r²SCAN+U+rVV10 can choose the wrong magnetic order, or give one to a crystal that really has none."], "caution": "The crystal's structure or ground state is in some doubt; see the notes after the results.", "structure": {"cell": {"a": 7.111, "b": 12.17, "c": 9.783, "beta": 133.21}, "sites": [["Co", "2a", 0, 0, 0], ["As", "2b", 0.5, 0, 0], ["As", "2d", 0.5, 0, 0.5], ["As", "4e", 0.0831, 0.2083, 0.5542], ["F", "4e", 0.0239, 0.1581, 0.9465], ["F", "4e", 0.0552, 0.7499, 0.3641], ["F", "4e", 0.2039, 0.0392, 0.2714], ["F", "4e", 0.2143, 0.0447, 0.7843], ["F", "4e", 0.3283, 0.5437, 0.5632], ["F", "4e", 0.3283, 0.5432, 0.0553], ["F", "4e", 0.3889, 0.2464, 0.7536], ["F", "4e", 0.4549, 0.6265, 0.4059], ["F", "4e", 0.4805, 0.6288, 0.92]], "relaxed_in": "r²SCAN+U+rVV10 (U = 2.3 eV on Co)", "starting_structure": "a calculated one from the Materials Project"}, "values": {"sites": {"Co": {"Vzz_1e21_V_per_m2": 9.03, "asymmetry": 0.11, "isotope": "59Co", "quadrupole_coupling_size_MHz": 91.7, "highest_NQR_line_MHz": 19.6}, "As1": {"Vzz_1e21_V_per_m2": 9.74, "asymmetry": 0.65, "Vzz_axis": "towards a neighbouring F", "isotope": "75As", "quadrupole_coupling_size_MHz": 73.3, "highest_NQR_line_MHz": 39.1}, "As2": {"Vzz_1e21_V_per_m2": 11.1, "asymmetry": 0.13, "Vzz_axis": "towards a neighbouring F", "isotope": "75As", "quadrupole_coupling_size_MHz": 83.4, "highest_NQR_line_MHz": 41.8}, "As3": {"Vzz_1e21_V_per_m2": -30.2, "asymmetry": 0.46, "Vzz_axis": "at 51° to its shortest bond (to F)", "isotope": "75As", "quadrupole_coupling_size_MHz": 227, "highest_NQR_line_MHz": 118}, "F1": {"Vzz_1e21_V_per_m2": 15.8, "asymmetry": 0.14}, "F2": {"Vzz_1e21_V_per_m2": 16.7, "asymmetry": 0.1}, "F3": {"Vzz_1e21_V_per_m2": 18.3, "asymmetry": 0.19}, "F4": {"Vzz_1e21_V_per_m2": 20.2, "asymmetry": 0.12}, "F5": {"Vzz_1e21_V_per_m2": 18.6, "asymmetry": 0.2}, "F6": {"Vzz_1e21_V_per_m2": 20.9, "asymmetry": 0.06}, "F7": {"Vzz_1e21_V_per_m2": 16.8, "asymmetry": 0.09}, "F8": {"Vzz_1e21_V_per_m2": 21.7, "asymmetry": 0.03}, "F9": {"Vzz_1e21_V_per_m2": 20.9, "asymmetry": 0.09}}}, "ground_state": {"method": "r²SCAN+U+rVV10", "program": "dft", "energy_above_hull_meV_per_atom": 0, "magnetic_order": "ferromagnetic", "kind_of_order_is_decided_in_this_method": false}, "notes_on_the_results": {"notes": ["By Löwdin's projections, As1's p orbital along the axis of Vzz holds 0.56 electrons, and the two across it 0.56 each on average; As2's p orbital along the axis of Vzz holds 0.56 electrons, and the two across it 0.56 each on average; As3's p orbital along the axis of Vzz holds 0.80 electrons, and the two across it 0.45 each on average. These counts move charge from anions to cations, so they compare only between sites with like neighbours, and to about 0.03 electron. In our tests such counts followed large changes of a gradient, but not always those of about 10%.", "The remaining notes are on the crystal's structure and ground state.", "The magnetic order is undecided, since the lowest states are too close to rank with confidence. The spins lie 7.1 Å or more apart and hardly couple, so they would be paramagnetic at all but the lowest temperatures.", "The electrons with a U may settle in several states, and this is the lowest that a search found in this cell."]}, "run_times": {"this_property": ["r²SCAN+U+rVV10 single point with electric field gradients (46 atoms, 72 k-points, spin-polarised): 1.8 min on 16 vCPUs (AMD EPYC).", "r²SCAN+U+rVV10 single point (46 atoms, 72 k-points, spin-polarised): 2.1 min on 16 vCPUs (AMD EPYC).", "Together these used 61 vCPU-minutes."]}}